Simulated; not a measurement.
{"formula": "KTl", "space_group": "Cmce", "property": "spin–orbit splittings at the band edges", "method": {"name": "r²SCAN with spin–orbit coupling", "program": "dft", "known_error": "In our tests on 11 semiconductors with no atom heavier than tellurium, r²SCAN's split-off energies were typically 5% under the measured ones (in Carrier and Wei, arXiv:cond-mat/0403409), while its gaps are usually too narrow, and its spin splittings have had only one test against measurement (Sakano et al., arXiv:1205.3005)."}, "notes": ["The bands, and so the gap, were made self-consistent with spin–orbit coupling, with no atom moved.", "The crystal has an inversion, which with time reversal keeps every level twofold, so no band's spins are split."], "caution": "The crystal's structure or ground state is in some doubt; see the notes after the results.", "structure": {"cell": {"a": 15.641, "b": 15.349, "c": 8.014}, "sites": [["K", "8d", 0.1806, 0, 0], ["K", "8e", 0.25, 0.2243, 0.25], ["K", "8f", 0, 0.1993, 0.9259], ["Tl", "8f", 0, 0.0366, 0.28], ["Tl", "16g", 0.1133, 0.107, 0.5623]], "relaxed_in": "r²SCAN", "starting_structure": "a calculated one from the Materials Project"}, "values": {"r²SCAN_gap_without_the_coupling_eV": 0.33, "r²SCAN_gap_with_the_coupling_eV": 0.23, "valence_top_at": "Γ", "conduction_bottom_at": "Γ", "valence_spin_splitting_meV": 0, "valence_spin_splitting_coefficient_α_eV_Å": 0, "conduction_spin_splitting_meV": 0, "conduction_spin_splitting_coefficient_α_eV_Å": 0}, "ground_state": {"method": "r²SCAN", "program": "dft", "energy_above_hull_meV_per_atom": 0, "magnetic_order": "none"}, "notes_on_the_results": {"notes": ["Without the coupling, neither edge is a threefold level that lies clear of the other bands, so no split-off energy is given.", "The remaining notes are on the crystal's structure and ground state.", "The ground state's band edges weren't searched for again with spin–orbit coupling, so its gap with that may be too wide.", "In r²SCAN, a gap as narrow as this crystal's is often half the real one, or less."]}, "run_times": {"this_property": ["r²SCAN+SOC single point with band energies (24 atoms, 16 k-points, with a search for the band edges over many further k-points): 36 s on 16 vCPUs (AMD EPYC)."]}}